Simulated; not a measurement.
{"material": "amorphous Si₆₄Zn₁₄Ca₁₁P₁₁ oxide", "family": "silicate glasses and oxynitrides", "design": {"base": "Si", "second": "Zn", "second_percent": 14, "third": "Ca", "third_percent": 11, "fourth": "P", "fourth_percent": 11, "nitrogen": 0}, "nominal_atomic_percent": {"Ca": 3.92, "O": 64.35, "P": 3.92, "Si": 22.82, "Zn": 4.99}, "method": "The learned potential PET-MAD-S 1.6 cooled 6 melts of about 101 atoms (starting temperature 3800 to 4400 K) at 84 to 96 K/ps, with its pressure corrected to DFT's, to 45% of their starting temperature, and then to 300 K in a few ps. r²SCAN+rVV10 then relaxed each glass's atoms and volume at 0 K. Springs kept the hot anions from pairing. So fast a quench leaves more disorder than a real glass has, and the composition may really crystallise or unmix. VASP then calculated the cells in r²SCAN+rVV10 at one k-point, without spin. A cell counts as relaxed if no force is over 0.15 eV/Å. A learned potential proposes how the ions follow a strain or a field, and directions in which it slides are pinned. That can leave one cell's modulus a fifth too high. The moduli are Voigt's averages, an upper bound. Neighbours are counted within 1.32 times the cation's usual distance to its three nearest anions, and their means are over the cations. The mean bond length averages each kind of bond's median. The formation energy is from the elements' crystals and molecules, whose runs had their own cutoff and k-meshes, with no correction. The electrons' responses are plain r²SCAN's. The spectrum is of independent electrons on a finer mesh, with the empty bands raised by HSE06's shift. Tauc's line is fitted where α is 30,000 to 200,000 per cm, and no gap is given where it ends well below the cells' lowest transitions. The index is at 633 nm, from ε∞ in a finite field, with that spectrum's dispersion.", "check_against_measurements": {"summary": "Against measurements on dense films and bulk glasses of oxides and oxynitrides, this method's mean error, and its root-mean-square error in a change, were: density 1% low and 5% (45 cases); Young's modulus 18% low and 21% (29 cases); index 1% high and 3% (34 cases); dielectric constant κ 3% low and 37% (76 cases); Tauc gap 13% low and 23% (31 cases, and 1 with no value). Over amorphous materials of all sorts, they were 1% high and 2% for 50 bond lengths, and 1% high and 13% for 53 coordination numbers. No formation energy or thermal conductivity was compared.", "properties": {"density": {"bar": "met", "least_change_taken_as_resolved": "12%"}, "Young's modulus": {"bar": "missed, with an error in a change of 21% (23% among films), against a bar of 11% and 64% for predicting no change", "least_change_taken_as_resolved": "26%"}, "refractive index": {"bar": "missed, with an error in a change of 4.1% among films, against a bar of 3.5% and 19% for predicting no change", "least_change_taken_as_resolved": "7%"}, "dielectric constant κ": {"bar": "missed, with an error in a change of 37% (45% among films), against a bar of 15% and 90% for predicting no change", "least_change_taken_as_resolved": "57%"}, "Tauc gap": {"bar": "missed, with an error in a change of 23%, against a bar of 9% and 39% for predicting no change", "least_change_taken_as_resolved": "26%"}, "mean bond length": {"bar": "missed, with an error in a change of 2.7% among films, against a bar of 2% and 22% for predicting no change", "least_change_taken_as_resolved": "4%"}, "mean coordination number": {"bar": "missed, with an error in a change of 13% (15% among films), against a bar of 10% and 69% for predicting no change", "least_change_taken_as_resolved": "17%"}}}, "density_g_per_cm3": {"mean": 2.706, "standard_error": 0.042, "cells": 6}, "youngs_modulus_gpa": {"mean": 61.544, "standard_error": 3.812, "cells": 5}, "refractive_index": {"mean": 1.548, "standard_error": 0.013, "cells": 4}, "static_dielectric_constant": {"mean": 5.647, "standard_error": 0.263, "cells": 4}, "tauc_gap_ev": {"mean": 5.801, "standard_error": 0.096, "cells": 4}, "mean_coordination": {"mean": 4.208, "standard_error": 0.031, "cells": 6}, "mean_bond_length_angstrom": {"mean": 1.775, "standard_error": 0.005, "cells": 6}, "formation_energy_ev_per_atom": {"mean": -2.8, "standard_error": 0.003, "cells": 6}, "reuss_lower_bound_on_youngs_modulus_gpa": 48.104, "neighbours": {"Ca": {"O": {"number": 5.792, "median_distance_angstrom": 2.387}}, "O": {"Ca": {"number": 0.356, "median_distance_angstrom": 2.387}, "P": {"number": 0.246, "median_distance_angstrom": 1.539}, "Si": {"number": 1.415, "median_distance_angstrom": 1.621}, "Zn": {"number": 0.313, "median_distance_angstrom": 1.965}}, "P": {"O": {"number": 4.0, "median_distance_angstrom": 1.539}}, "Si": {"O": {"number": 4.0, "median_distance_angstrom": 1.621}}, "Zn": {"O": {"number": 4.067, "median_distance_angstrom": 1.965}}}, "spectrum": {"note": "Near and below the gap it includes the defect states that so fast a quench leaves.", "photon_energy_ev": [4.8, 5.3, 5.8, 6.3, 6.8, 7.3, 7.8, 8.3, 8.8], "epsilon_2": [0.0, 0.002, 0.015, 0.044, 0.132, 0.228, 0.327, 0.49, 0.655]}, "notes_on_the_results": {"remarks": ["Cell 4 gave no elastic constants. They came out unstable, which this method's noise can cause.", "HSE06's highest filled and lowest empty levels at Γ, which may be a defect's, lie 5.36, 5.51, 5.54, 5.13 eV apart in the cells. It puts the six levels on each side of the gap 1.26 eV further apart, on average, than r²SCAN does.", "Tauc's line is fitted to the cells' mean r²SCAN spectrum of independent electrons, raised by that much, where α is 30,000 to 200,000 cm⁻¹. α first reaches 10,000 cm⁻¹ at 6.35 eV and 100,000 cm⁻¹ at 8.15 eV.", "The cells' own indices are 1.560, 1.567, 1.509, 1.557, and those cells' mean density is 2.708 g/cm³."]}, "run_times": ["melt and quench on the learned potential PET-MAD-S 1.6 (with VASP's single points, to correct its pressure), 6 runs (101 atoms): 3,363 to 9,725 s each on 4 vCPUs (AMD EPYC, Intel Xeon).", "r²SCAN+rVV10 relaxation in VASP, 6 runs (101 atoms): 469 to 3,201 s each on 16 vCPUs (AMD EPYC, Intel Xeon).", "r²SCAN response to a field in VASP, 4 runs (101 atoms): 1,365 to 2,714 s each on 16 vCPUs (AMD EPYC).", "r²SCAN response to a field in VASP (again, by damped steps, as the Born charges had missed their sum rule), 2 runs (101 atoms): 2,842 to 3,633 s each on 16 vCPUs (AMD EPYC).", "r²SCAN+rVV10 force constants in VASP, 4 runs (101 atoms): 1,068 to 1,928 s each on 16 vCPUs (AMD EPYC).", "r²SCAN+rVV10 elastic constants in VASP, 5 runs (101 atoms): 1,802 to 3,283 s each on 16 vCPUs (AMD EPYC, Intel Xeon).", "HSE06 levels in VASP, 4 runs (101 atoms): 153 to 247 s each on 16 vCPUs (AMD EPYC, Intel Xeon).", "r²SCAN optical spectrum in VASP, 4 runs (101 atoms): 639 to 1,029 s each on 16 vCPUs (AMD EPYC).", "r²SCAN+rVV10 elastic constants in VASP, with no result: 3,248 s on 16 vCPUs (AMD EPYC)."]}